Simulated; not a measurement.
{"material": "amorphous SiO₂/largely crystalline HfO₂ with an oxide layer of Ge", "family": "dipole layers between amorphous silica and largely crystalline hafnia", "design": {"dopant": "Ge", "codopant": null, "share": 50}, "added_cations_1e14_per_cm2": {"Ge": 7.26}, "method": "Learned potentials made this structure. NEP89 quenched the two films, and PET-MAD relaxed them, and then, with every mass set to 25 u, melted the middle of the stack at 5000 K, held it at 3200 K for 4.5 ps, cooled it to 1400 K in 9 ps and then to 100 K, and relaxed it. r²SCAN at 500 eV (PAW, Γ point, dipole correction) then relaxed it for up to 12 steps, towards 0.12 eV/Å. Atoms tagged 0 stayed where the potentials put them, and those tagged 2 moved as one body. The undoped stacks' and crystalline oxides' values were calculated beforehand in the DFT code, with the same PAW files. A threshold shift is the vacuum step of a blank, which is the same stack with a layer of HfO₂, less this stack's.", "check_against_measurements": "This method missed its check: for six elements, differences between mean shifts were 0.32 V off, where 0.25 was allowed and predicting no change gives 0.44. That supports a large change's direction, and not its size. The other quantities are unchecked. No measured shift was compared for Ge.", "limits": "There is no silicon channel, gate metal or fixed charge, and the layer was put at the interface by hand. The potentials have no explicit long-range electrostatics. PET-MAD's energies favour large dipoles more than r²SCAN's do, so it probably exaggerates differences between layers. The slab's free faces can set its gap. The melt's height is fixed by an assumed volume for each oxide, which the added thickness mostly repeats.", "note": "This is one small glass. Its step scatters from glass to glass by 0.6 to 1.2 V, depending on the layer, so only the mean of many is a prediction. A state's shares are as the DFT code divides it among the atoms, and another division would give other shares.", "zero_of_the_shifts": "The blank only adds HfO₂ to HfO₂, which should shift nothing, yet its vacuum step lies 0.26 ± 0.05 V from that of the stack with no layer, for an unknown cause. So the zero of these shifts is unsure by about that much, and those from the blank were mostly more negative than the measured ones.", "threshold_shift_of_all_cells_V": {"mean": 0.011, "standard_error": 0.078, "cells": 122, "mean_from_the_stack_with_no_layer": 0.277}, "r2SCAN": {"vacuum_step_hafnia_less_silica_eV": -1.833, "slab_gap_eV": 3.758, "highest_filled_state_shares": {"Si": 0.03, "O": 0.95, "Hf": 0.01, "Ge": 0.01}, "lowest_empty_state_shares": {"Si": 0.0, "O": 0.55, "Hf": 0.22, "Ge": 0.23}, "threshold_shift_V": 0.233, "largest_force_left_eV_per_angstrom": 0.113, "dopants": {"Ge": {"effective_coordination_number": 4.03, "oxygen_bond_angstrom": 1.766, "share_of_its_oxygens_on_Si": 0.18, "share_of_its_oxygens_on_Hf": 0.64}}, "Si_O_Si_bridges": 43, "oxygens_on_one_Si": 10, "O_O_bonds": 0}, "structure_from_the_learned_potentials": {"cell_angstrom": [10.5, 10.5, 29.0], "elements": "Si Si Si Si O Si O O O O O O O O Si O Si O O O O Si Si O Si O Si Si O Si O Si O O Si O O Si Si O Si O O O Si O Si O O O O O O O O Si O O O Si O O O O O O Si O O O Si O O O O Hf Hf Hf O O Hf O Hf O Hf O O Hf O O Hf Hf O O Hf Hf O O Hf Hf O O O O Hf O O Hf O Hf O O Hf O O O O O O O Hf O O O O Hf Hf O O O O O Hf Hf O O O O O O O O Hf Hf Ge Ge O O O O O Ge O Ge O O O Ge O Ge O O O O Ge Ge O O", "tags": "101101010100101010011001100100000010100100011100110111110010110101011110122222222111122111122121111111221112212121212212111211212211122212122222111111111111111111111111", "positions_angstrom": [[5.435, 10.047, 11.66], [0.029, 0.477, 6.206], [4.174, 1.99, 11.493], [1.508, 1.202, 9.941], [0.359, 4.674, 5.567], [8.372, 2.984, 11.479], [9.82, 3.483, 7.589], [8.309, 1.346, 11.666], [0.684, 6.24, 7.776], [6.951, 9.619, 11.847], [0.181, 1.954, 5.554], [3.672, 9.9, 7.858], [10.115, 7.493, 10.15], [10.15, 7.222, 5.578], [4.424, 3.938, 9.465], [7.643, 7.976, 5.656], [10.293, 6.177, 9.157], [6.54, 6.491, 7.454], [8.519, 3.264, 5.286], [5.049, 10.236, 10.09], [1.968, 9.307, 13.022], [5.299, 6.483, 8.466], [2.772, 0.63, 7.256], [7.088, 3.904, 11.973], [8.324, 10.27, 11.299], [7.267, 3.893, 7.508], [9.726, 9.904, 8.727], [0.307, 6.706, 14.392], [4.418, 3.445, 7.957], [9.18, 8.419, 6.082], [9.658, 9.838, 5.406], [4.358, 3.107, 6.387], [4.987, 6.878, 5.375], [2.139, 1.494, 8.485], [1.481, 4.005, 10.68], [1.559, 10.446, 6.414], [2.827, 0.818, 17.913], [0.732, 6.16, 6.146], [6.57, 6.749, 5.865], [5.088, 7.937, 9.108], [3.713, 6.039, 6.038], [9.44, 8.628, 7.701], [3.912, 6.239, 7.642], [4.988, 2.66, 10.268], [4.1, 9.201, 9.29], [2.962, 6.918, 12.386], [8.556, 4.02, 8.463], [9.779, 0.637, 7.65], [5.123, 0.975, 12.316], [0.113, 7.18, 12.879], [2.232, 6.563, 5.645], [0.752, 2.579, 10.303], [5.356, 5.282, 9.557], [8.288, 6.633, 11.87], [8.44, 3.225, 9.862], [9.567, 7.614, 11.71], [7.074, 5.351, 5.215], [8.817, 5.601, 8.786], [9.508, 3.528, 12.478], [9.993, 3.36, 5.977], [0.509, 5.144, 10.136], [4.048, 3.217, 12.527], [3.708, 4.437, 5.69], [0.535, 10.364, 9.724], [3.584, 1.677, 6.298], [1.664, 4.122, 12.254], [7.146, 3.866, 5.883], [2.914, 4.205, 9.952], [2.876, 8.763, 10.344], [8.444, 10.036, 9.693], [2.966, 8.505, 11.977], [5.812, 2.971, 5.653], [4.96, 10.001, 15.74], [0.672, 6.62, 23.732], [7.675, 6.619, 23.725], [4.175, 0.001, 22.254], [5.924, 2.665, 23.355], [7.674, 0.003, 22.256], [5.924, 4.136, 21.962], [9.426, 6.664, 21.769], [9.423, 2.665, 23.362], [6.73, 4.043, 16.841], [2.112, 2.14, 16.572], [1.384, 7.641, 15.318], [4.994, 4.318, 18.188], [5.926, 6.663, 21.769], [9.425, 4.136, 21.971], [0.427, 7.053, 17.065], [9.545, 6.937, 15.473], [10.45, 0.847, 17.766], [6.27, 7.256, 19.726], [7.675, 5.25, 22.252], [7.67, 3.813, 23.782], [0.588, 5.416, 20.096], [0.675, 5.252, 22.258], [7.725, 5.982, 16.248], [1.667, 5.679, 17.637], [10.1, 10.168, 14.923], [3.271, 9.033, 15.619], [2.083, 1.307, 19.624], [3.643, 3.43, 17.102], [5.646, 2.937, 19.401], [2.421, 1.416, 21.772], [2.423, 9.389, 21.971], [0.576, 3.336, 13.669], [0.644, 0.065, 20.1], [10.482, 8.179, 18.658], [0.672, 0.003, 22.258], [5.926, 1.413, 21.772], [6.593, 9.574, 16.685], [2.42, 6.667, 21.774], [7.57, 5.338, 14.413], [4.174, 5.251, 22.253], [3.009, 8.607, 17.592], [4.176, 6.618, 23.728], [0.627, 5.158, 14.603], [9.423, 9.387, 21.966], [4.175, 3.81, 23.78], [4.044, 0.147, 19.997], [5.925, 9.385, 21.965], [6.001, 1.055, 19.474], [7.79, 0.343, 19.979], [5.938, 6.157, 18.138], [0.674, 1.37, 23.733], [9.237, 5.959, 17.741], [9.433, 9.983, 18.985], [2.424, 2.665, 23.358], [3.609, 4.934, 19.626], [7.673, 9.061, 23.782], [0.671, 9.063, 23.783], [8.071, 8.204, 19.514], [8.536, 10.036, 17.117], [9.343, 6.589, 19.68], [2.423, 7.915, 23.359], [4.175, 9.06, 23.782], [0.674, 3.813, 23.785], [5.679, 6.294, 12.483], [7.674, 1.37, 23.732], [4.32, 7.828, 20.036], [4.173, 1.368, 23.727], [2.424, 4.137, 21.969], [9.424, 1.416, 21.775], [5.925, 7.913, 23.355], [9.423, 7.914, 23.355], [7.219, 5.5, 12.701], [4.273, 6.428, 13.493], [1.562, 3.068, 18.835], [0.242, 2.329, 15.69], [5.439, 2.38, 14.918], [7.635, 5.678, 20.155], [4.212, 7.612, 14.742], [4.145, 3.356, 14.24], [0.735, 1.408, 12.973], [1.932, 4.803, 19.116], [6.934, 7.739, 16.181], [8.128, 1.688, 15.512], [2.808, 1.191, 10.989], [6.673, 2.417, 16.144], [9.398, 9.228, 11.965], [3.982, 9.088, 18.937], [2.187, 0.262, 15.306], [5.748, 9.339, 18.521], [6.323, 1.222, 17.451], [4.289, 5.046, 14.582], [9.63, 0.899, 16.148], [1.03, 0.05, 13.927], [4.476, 8.973, 12.367], [2.548, 2.853, 14.732]]}, "structure_after_r2SCAN": {"cell_angstrom": [10.5, 10.5, 29.0], "elements": "Si Si Si Si O Si O O O O O O O O Si O Si O O O O Si Si O Si O Si Si O Si O Si O O Si O O Si Si O Si O O O Si O Si O O O O O O O O Si O O O Si O O O O O O Si O O O Si O O O O Hf Hf Hf O O Hf O Hf O Hf O O Hf O O Hf Hf O O Hf Hf O O Hf Hf O O O O Hf O O Hf O Hf O O Hf O O O O O O O Hf O O O O Hf Hf O O O O O Hf Hf O O O O O O O O Hf Hf Ge Ge O O O O O Ge O Ge O O O Ge O Ge O O O O Ge Ge O O", "tags": "101101010100101010011001100100000010100100011100110111110010110101011110122222222111122111122121111111221112212121212212111211212211122212122222111111111111111111111111", "positions_angstrom": [[5.376, 9.997, 11.654], [0.029, 0.477, 6.206], [4.158, 1.939, 11.438], [1.488, 1.198, 9.929], [0.359, 4.674, 5.567], [8.318, 2.919, 11.422], [9.82, 3.483, 7.589], [8.245, 1.291, 11.637], [0.684, 6.24, 7.776], [6.894, 9.569, 11.843], [0.181, 1.954, 5.554], [3.672, 9.9, 7.858], [10.094, 7.488, 10.119], [10.15, 7.222, 5.578], [4.43, 3.925, 9.462], [7.643, 7.976, 5.656], [10.296, 6.169, 9.142], [6.54, 6.491, 7.454], [8.519, 3.264, 5.286], [5.017, 10.219, 10.087], [1.881, 9.158, 12.963], [5.299, 6.483, 8.466], [2.772, 0.63, 7.256], [7.01, 3.832, 11.841], [8.267, 10.215, 11.284], [7.267, 3.893, 7.508], [9.726, 9.904, 8.727], [0.135, 6.57, 14.311], [4.418, 3.445, 7.957], [9.18, 8.419, 6.082], [9.658, 9.838, 5.406], [4.358, 3.107, 6.387], [4.987, 6.878, 5.375], [2.139, 1.494, 8.485], [1.476, 4.001, 10.663], [1.559, 10.446, 6.414], [2.63, 0.569, 17.719], [0.732, 6.16, 6.146], [6.57, 6.749, 5.865], [5.096, 7.934, 9.114], [3.713, 6.039, 6.038], [9.44, 8.628, 7.701], [3.912, 6.239, 7.642], [4.979, 2.607, 10.221], [4.088, 9.183, 9.267], [2.907, 6.812, 12.209], [8.556, 4.02, 8.463], [9.779, 0.637, 7.65], [5.068, 0.925, 12.308], [0.0, 7.038, 12.797], [2.232, 6.563, 5.645], [0.744, 2.583, 10.275], [5.36, 5.272, 9.554], [8.179, 6.603, 11.749], [8.451, 3.166, 9.821], [9.483, 7.557, 11.644], [7.074, 5.351, 5.215], [8.817, 5.601, 8.786], [9.432, 3.484, 12.433], [9.993, 3.36, 5.977], [0.512, 5.152, 10.134], [4.02, 3.188, 12.441], [3.708, 4.437, 5.69], [0.519, 10.359, 9.728], [3.584, 1.677, 6.298], [1.615, 4.086, 12.249], [7.146, 3.866, 5.883], [2.921, 4.194, 9.962], [2.836, 8.737, 10.274], [8.428, 10.002, 9.684], [2.913, 8.415, 11.888], [5.812, 2.971, 5.653], [4.736, 9.78, 15.616], [0.314, 6.273, 23.507], [7.318, 6.272, 23.5], [3.817, -0.346, 22.029], [5.566, 2.318, 23.13], [7.317, -0.344, 22.031], [5.566, 3.789, 21.737], [9.069, 6.317, 21.544], [9.066, 2.318, 23.136], [6.578, 3.877, 16.75], [2.031, 1.968, 16.41], [1.202, 7.496, 15.231], [4.831, 4.11, 18.082], [5.568, 6.316, 21.544], [9.067, 3.789, 21.746], [0.308, 6.781, 16.966], [9.368, 6.813, 15.361], [10.248, 0.615, 17.709], [5.939, 7.028, 19.556], [7.317, 4.904, 22.027], [7.313, 3.466, 23.557], [0.281, 5.074, 19.887], [0.317, 4.906, 22.032], [7.592, 5.783, 16.068], [1.581, 5.436, 17.549], [9.961, 10.062, 14.786], [3.023, 8.854, 15.436], [1.709, 0.964, 19.374], [3.559, 3.225, 16.939], [5.499, 2.682, 19.231], [2.063, 1.069, 21.547], [2.066, 9.042, 21.746], [0.506, 3.227, 13.593], [0.315, -0.318, 19.918], [10.202, 7.866, 18.516], [0.315, -0.344, 22.033], [5.568, 1.066, 21.547], [6.365, 9.346, 16.538], [2.063, 6.32, 21.549], [7.476, 5.187, 14.239], [3.817, 4.904, 22.028], [2.674, 8.372, 17.397], [3.818, 6.271, 23.502], [0.47, 5.032, 14.586], [9.066, 9.04, 21.741], [3.817, 3.464, 23.555], [3.692, -0.133, 19.809], [5.567, 9.038, 21.74], [5.687, 0.788, 19.291], [7.443, 0.003, 19.785], [5.565, 5.999, 17.968], [0.316, 1.023, 23.507], [9.1, 5.632, 17.536], [9.118, 9.664, 18.818], [2.066, 2.318, 23.133], [3.414, 4.628, 19.582], [7.315, 8.714, 23.557], [0.313, 8.716, 23.558], [7.772, 7.903, 19.275], [8.329, 9.845, 16.945], [9.018, 6.262, 19.458], [2.065, 7.568, 23.134], [3.817, 8.713, 23.556], [0.317, 3.466, 23.56], [5.593, 6.231, 12.376], [7.317, 1.023, 23.506], [3.98, 7.58, 19.848], [3.816, 1.022, 23.502], [2.067, 3.79, 21.744], [9.066, 1.069, 21.55], [5.567, 7.566, 23.13], [9.066, 7.567, 23.13], [7.127, 5.428, 12.543], [4.166, 6.277, 13.358], [1.405, 2.806, 18.654], [0.157, 2.172, 15.617], [5.359, 2.232, 14.798], [7.288, 5.381, 19.914], [4.009, 7.448, 14.601], [4.08, 3.241, 14.157], [0.609, 1.304, 12.839], [1.735, 4.53, 19.021], [6.743, 7.509, 16.066], [8.064, 1.638, 15.457], [2.778, 1.154, 10.977], [6.55, 2.242, 16.065], [9.337, 9.165, 11.961], [3.665, 8.833, 18.736], [2.043, 0.148, 15.146], [5.434, 9.099, 18.334], [6.137, 0.989, 17.281], [4.229, 4.93, 14.49], [9.506, 0.749, 16.06], [0.885, -0.066, 13.782], [4.397, 8.918, 12.328], [2.468, 2.722, 14.581]]}, "run_times": ["melt and quench of 2 cells with the learned potential PET-MAD, 64 runs (168 atoms): 2,081 to 5,471 s each on 4 vCPUs (AMD EPYC, Intel Xeon).", "r²SCAN relaxation, 127 runs (168 atoms): 105 to 749 s each on 16 vCPUs (AMD EPYC, Intel Xeon).", "HSE06 single point, 4 runs (168 atoms): 431 to 1,491 s each on 16 vCPUs (AMD EPYC, Intel Xeon)."]}